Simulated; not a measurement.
{"formula": "AlTi4Se4S4", "space_group": "F-43m", "property": "band gap", "method": {"name": "HSE06, without phonons or spin–orbit coupling", "program": "dft", "known_error": "In our tests on 44 magnetic insulators of 3d metals, HSE06 missed the measured gap, mostly an edge of absorption, by 0.7 eV on average, and was usually too wide."}, "notes": ["Whether the gap is direct is judged in the zone of the magnetic cell, which is twice as large as the crystal's primitive cell and folds its bands.", "HSE06 can hold up moments and open a false gap in a compound that is really a metal, as many with one d electron or a mixed valence are.", "The remaining notes are on the crystal's structure and ground state.", "r²SCAN can choose the wrong magnetic order, or give one to a crystal that really has none."], "caution": "Some of these results are doubtful; see the notes after them.", "structure": {"cell": {"a": 10.361}, "sites": [["Al", "4a", 0, 0, 0], ["Ti", "16e", 0.3924, 0.3924, 0.3924], ["Se", "16e", 0.1329, 0.1329, 0.1329], ["S", "16e", 0.6208, 0.6208, 0.6208]], "relaxed_in": "r²SCAN", "starting_structure": "a calculated one, made by putting other elements into a structure from the Materials Project or the Crystallography Open Database and relaxing it with the learned potential PET-OMat"}, "values": {"band_gap_eV": 1.09, "gap_type": "indirect", "least_direct_gap_eV": 1.24, "sizes_of_the_largest_moments_within_atomic_spheres_μB": {"Ti": 0.6}}, "ground_state": {"method": "r²SCAN", "program": "dft", "energy_above_hull_meV_per_atom": 12, "band_gap_eV": 0.11, "magnetic_order": "antiferromagnetic"}, "notes_on_the_results": {"notes": ["HSE06's state is the lower of two that were found with the d or f orbitals filled differently, by 15 meV per atom.", "The remaining notes are on the crystal's structure and ground state.", "Calculated moments can open a gap as narrow as this crystal's in one that is really a metal, as r²SCAN's do in TaSe₂, though a real gap may also be wider."]}, "run_times": {"this_property": ["HSE06 single point with band energies, 3 runs (26 atoms, 18 k-points, spin-polarised): from 65 s (bands at 5 k-points) to 2.1 min (bands at 13 k-points) on 32 vCPUs (AMD EPYC), summing to 4.8 min.", "PBEsol+U single point (26 atoms, 4 k-points, spin-polarised): 14 s on 4 vCPUs (AMD EPYC).", "PBEsol+U search for the lowest filling of the orbitals (26 atoms, 4 k-points, spin-polarised, light settings): 7.6 min on 4 vCPUs (AMD EPYC).", "PBEsol+U single point (26 atoms, 4 k-points, spin-polarised): 19 s on 4 vCPUs (AMD EPYC).", "Together these used 3.1 vCPU-hours."]}}